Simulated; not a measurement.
{"formula": "LaSnGe2", "space_group": "P4/mmm", "property": "Mössbauer parameters", "of": {"nucleus": "119Sn"}, "method": {"name": "r²SCAN", "program": "dft", "known_error": "In our tests its isomer shifts missed 27 measured ones by 0.12 mm/s on average, and its splittings were typically a quarter off, and too large for tin(II)."}, "notes": ["The parameters are for atoms at rest. Velocities are for the γ ray of 23.87 keV. The splitting has the sign of eQVzz, for the excited level's tabulated quadrupole moment Q of −132 mb (Stone, IAEA, INDC(NDS)-0833, 2021).", "The isomer shift is against CaSnO₃ or SnO₂, from the density at the nucleus by a straight line that is fitted to the measured shifts of 27 sites. How well it ranks similar crystals hasn't been tested.", "Spin–orbit coupling is left out, which can move the gradients at and beside Sn. In our tests it moved some heavy elements' by next to nothing, and Bi's in Bi₂Se₃ by over half.", "The remaining notes are on the crystal's structure and ground state.", "r²SCAN puts grey tin, the reference for Sn, about 0.1 eV per atom too far below white tin, the metal (against the real difference in Mehl et al., arXiv:2010.07168). So a metal's formation energy can be about 0.1 eV too high for each Sn atom, as our fit to measured intermetallics also finds, with a wide scatter. That changes its energy above the hull only where elemental Sn is a competing phase."], "structure": {"cell": {"a": 4.688, "c": 4.328}, "sites": [["La", "1a", 0, 0, 0], ["Sn", "1c", 0.5, 0.5, 0], ["Ge", "2e", 0, 0.5, 0.5]], "relaxed_in": "r²SCAN", "starting_structure": "a calculated one from the Alexandria database"}, "values": {"sites": {"Sn": {"isomer_shift_mm_per_s": 2.41, "quadrupole_splitting_mm_per_s": -1.19, "Vzz_1e21_V_per_m2": 14.4, "asymmetry": 0, "Vzz_axis": "along c"}}}, "ground_state": {"method": "r²SCAN", "program": "dft", "energy_above_hull_meV_per_atom": 138, "magnetic_order": "none"}, "notes_on_the_results": {"notes": ["By Löwdin's projections, Sn's valence shell holds 1.45 s and 2.37 p electrons, of which the p orbital along the axis of Vzz holds 0.70 electrons, and the two across it 0.83 each on average. These counts move charge from anions to cations, so they compare only between sites with like neighbours, and to about 0.03 electron. In our tests an imbalance of under 0.2 electron followed the gradient poorly. In a few test crystals an s electron was worth about +3.6 mm/s of shift, and a p electron −0.4."]}, "run_times": {"this_property": ["r²SCAN single point with electric field gradients (4 atoms, 10,404 k-points): 16 s on 16 vCPUs (AMD EPYC).", "r²SCAN single point with electric field gradients (4 atoms, 4,056 k-points): 23 s on 4 vCPUs (AMD EPYC).", "r²SCAN single point (4 atoms, 2,156 k-points): 16 s on 4 vCPUs (AMD EPYC).", "Together these used 6.9 vCPU-minutes."]}}